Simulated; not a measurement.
{"formula": "C16H22N2", "space_group": "P-1", "property": "electric field gradients and quadrupole couplings", "method": {"name": "r²SCAN+rVV10", "program": "dft", "known_error": "In our tests on 74 crystals, 83 quadrupole couplings of various elements lay typically 10% from the measured ones, and within 25% four times in five, though small ones can be far off."}, "notes": ["The gradients are for atoms at rest. Vzz is the tensor's principal value of largest size. A coupling is the size of eQVzz/h, for the isotope's tabulated quadrupole moment Q (Stone, IAEA, INDC(NDS)-0833, 2021). A site's number counts its element's sites in the structure's order.", "Our tests had no ²H, and no ¹⁴N in a molecule. Where water or a CH₃, NH₃ or NH₄ group turns, a measured coupling is an average, and can be far smaller.", "The remaining notes are on the crystal's structure and ground state.", "In a crystal of molecules, the gap in r²SCAN+rVV10 was typically 35 to 45% narrower than by G₀W₀ in our tests."], "caution": "Some of these results are doubtful; see the notes after them.", "values": {"sites": {"C1": {"Vzz_1e21_V_per_m2": -2.44, "asymmetry": 0.2}, "C2": {"Vzz_1e21_V_per_m2": 0.71, "asymmetry": 0.97}, "C3": {"Vzz_1e21_V_per_m2": 1.94, "asymmetry": 0.3}, "C4": {"Vzz_1e21_V_per_m2": -0.66, "asymmetry": 0.59}, "C5": {"Vzz_1e21_V_per_m2": 2.16, "asymmetry": 0.27}, "C6": {"Vzz_1e21_V_per_m2": -2.45, "asymmetry": 0.17}, "C7": {"Vzz_1e21_V_per_m2": 2.4, "asymmetry": 0.2}, "C8": {"Vzz_1e21_V_per_m2": -0.46, "asymmetry": 0.61}, "C9": {"Vzz_1e21_V_per_m2": 2.34, "asymmetry": 0.18}, "C10": {"Vzz_1e21_V_per_m2": 0.54, "asymmetry": 0.48}, "C11": {"Vzz_1e21_V_per_m2": -0.28, "asymmetry": 0.87}, "C12": {"Vzz_1e21_V_per_m2": 0.46, "asymmetry": 0.91}, "C13": {"Vzz_1e21_V_per_m2": 2.19, "asymmetry": 0.22}, "C14": {"Vzz_1e21_V_per_m2": -0.36, "asymmetry": 0.58}, "C15": {"Vzz_1e21_V_per_m2": 2.44, "asymmetry": 0.21}, "C16": {"Vzz_1e21_V_per_m2": -0.181, "asymmetry": 0.4}, "H1": {"Vzz_1e21_V_per_m2": 2.69, "asymmetry": 0.02, "isotope": "2H", "quadrupole_coupling_size_MHz": 0.186, "highest_NQR_line_MHz": 0.14}, "H2": {"Vzz_1e21_V_per_m2": 2.7, "asymmetry": 0.02, "isotope": "2H", "quadrupole_coupling_size_MHz": 0.186, "highest_NQR_line_MHz": 0.141}, "H3": {"Vzz_1e21_V_per_m2": 2.91, "asymmetry": 0.07, "isotope": "2H", "quadrupole_coupling_size_MHz": 0.201, "highest_NQR_line_MHz": 0.154}, "H4": {"Vzz_1e21_V_per_m2": 3.48, "asymmetry": 0.13, "isotope": "2H", "quadrupole_coupling_size_MHz": 0.24, "highest_NQR_line_MHz": 0.188}, "H5": {"Vzz_1e21_V_per_m2": 2.36, "asymmetry": 0.22, "isotope": "2H", "quadrupole_coupling_size_MHz": 0.163, "highest_NQR_line_MHz": 0.131}, "H6": {"Vzz_1e21_V_per_m2": 2.81, "asymmetry": 0.02, "isotope": "2H", "quadrupole_coupling_size_MHz": 0.194, "highest_NQR_line_MHz": 0.147}, "H7": {"Vzz_1e21_V_per_m2": 2.64, "asymmetry": 0.02, "isotope": "2H", "quadrupole_coupling_size_MHz": 0.183, "highest_NQR_line_MHz": 0.138}, "H8": {"Vzz_1e21_V_per_m2": 2.91, "asymmetry": 0.07, "isotope": "2H", "quadrupole_coupling_size_MHz": 0.201, "highest_NQR_line_MHz": 0.154}, "H9": {"Vzz_1e21_V_per_m2": 3.63, "asymmetry": 0.13, "isotope": "2H", "quadrupole_coupling_size_MHz": 0.251, "highest_NQR_line_MHz": 0.197}, "H10": {"Vzz_1e21_V_per_m2": 2.77, "asymmetry": 0.03, "isotope": "2H", "quadrupole_coupling_size_MHz": 0.191, "highest_NQR_line_MHz": 0.145}, "H11": {"Vzz_1e21_V_per_m2": 2.76, "asymmetry": 0.02, "isotope": "2H", "quadrupole_coupling_size_MHz": 0.191, "highest_NQR_line_MHz": 0.144}, "H12": {"Vzz_1e21_V_per_m2": 2.69, "asymmetry": 0.03, "isotope": "2H", "quadrupole_coupling_size_MHz": 0.186, "highest_NQR_line_MHz": 0.141}, "H13": {"Vzz_1e21_V_per_m2": 2.73, "asymmetry": 0.02, "isotope": "2H", "quadrupole_coupling_size_MHz": 0.189, "highest_NQR_line_MHz": 0.143}, "H14": {"Vzz_1e21_V_per_m2": 2.8, "asymmetry": 0.02, "isotope": "2H", "quadrupole_coupling_size_MHz": 0.193, "highest_NQR_line_MHz": 0.146}, "H15": {"Vzz_1e21_V_per_m2": 2.92, "asymmetry": 0.08, "isotope": "2H", "quadrupole_coupling_size_MHz": 0.202, "highest_NQR_line_MHz": 0.155}, "H16": {"Vzz_1e21_V_per_m2": 2.68, "asymmetry": 0.02, "isotope": "2H", "quadrupole_coupling_size_MHz": 0.186, "highest_NQR_line_MHz": 0.14}, "H17": {"Vzz_1e21_V_per_m2": 2.7, "asymmetry": 0.06, "isotope": "2H", "quadrupole_coupling_size_MHz": 0.186, "highest_NQR_line_MHz": 0.143}, "H18": {"Vzz_1e21_V_per_m2": 2.92, "asymmetry": 0.08, "isotope": "2H", "quadrupole_coupling_size_MHz": 0.202, "highest_NQR_line_MHz": 0.155}, "H19": {"Vzz_1e21_V_per_m2": 2.64, "asymmetry": 0.05, "isotope": "2H", "quadrupole_coupling_size_MHz": 0.183, "highest_NQR_line_MHz": 0.139}, "H20": {"Vzz_1e21_V_per_m2": 2.67, "asymmetry": 0.02, "isotope": "2H", "quadrupole_coupling_size_MHz": 0.184, "highest_NQR_line_MHz": 0.139}, "H21": {"Vzz_1e21_V_per_m2": 2.61, "asymmetry": 0.01, "isotope": "2H", "quadrupole_coupling_size_MHz": 0.18, "highest_NQR_line_MHz": 0.136}, "H22": {"Vzz_1e21_V_per_m2": 2.77, "asymmetry": 0.04, "isotope": "2H", "quadrupole_coupling_size_MHz": 0.191, "highest_NQR_line_MHz": 0.145}, "N1": {"Vzz_1e21_V_per_m2": -5.45, "asymmetry": 0.52, "Vzz_axis": "at 89° to the line to its nearest atom, an H", "isotope": "14N", "quadrupole_coupling_size_MHz": 2.69, "highest_NQR_line_MHz": 2.37}, "N2": {"Vzz_1e21_V_per_m2": -8.79, "asymmetry": 0.21, "Vzz_axis": "at 68° to the line to its nearest atom, an H", "isotope": "14N", "quadrupole_coupling_size_MHz": 4.34, "highest_NQR_line_MHz": 3.49}}}, "structure": {"cell": {"a": 7.819, "b": 8.738, "c": 10.402, "alpha": 68.63, "beta": 75.64, "gamma": 80.46}, "sites": [["C", "2i", 0.0437, 0.2941, 0.3533], ["C", "2i", 0.0495, 0.7755, 0.8088], ["C", "2i", 0.0804, 0.31, 0.2078], ["C", "2i", 0.0749, 0.8071, 0.9345], ["C", "2i", 0.1473, 0.359, 0.4087], ["C", "2i", 0.1559, 0.8369, 0.6771], ["C", "2i", 0.2247, 0.3962, 0.1177], ["C", "2i", 0.2539, 0.8776, 0.9019], ["C", "2i", 0.2914, 0.4411, 0.3172], ["C", "2i", 0.2716, 0.3963, 0.7297], ["C", "2i", 0.2846, 0.0155, 0.7575], ["C", "2i", 0.304, 0.9414, 0.6412], ["C", "2i", 0.3292, 0.4598, 0.1732], ["C", "2i", 0.385, 0.2473, 0.8054], ["C", "2i", 0.3959, 0.9901, 0.2266], ["C", "2i", 0.4394, 0.1185, 0.7315], ["H", "2i", 0.0317, 0.1048, 0.0362], ["H", "2i", 0.0671, 0.6943, 0.0268], ["H", "2i", 0.1167, 0.3461, 0.5195], ["H", "2i", 0.1308, 0.9766, 0.2531], ["H", "2i", 0.1576, 0.8279, 0.4732], ["H", "2i", 0.1423, 0.3637, 0.7304], ["H", "2i", 0.1635, 0.1003, 0.7533], ["H", "2i", 0.2547, 0.4128, 0.0061], ["H", "2i", 0.2478, 0.8072, 0.241], ["H", "2i", 0.2464, 0.4918, 0.7782], ["H", "2i", 0.2611, 0.9227, 0.9856], ["H", "2i", 0.3034, 0.0397, 0.5392], ["H", "2i", 0.3143, 0.1886, 0.9136], ["H", "2i", 0.3367, 0.4524, 0.6194], ["H", "2i", 0.3762, 0.4908, 0.3578], ["H", "2i", 0.3601, 0.7783, 0.9017], ["H", "2i", 0.3705, 0.0911, 0.2689], ["H", "2i", 0.4421, 0.5253, 0.1042], ["H", "2i", 0.4192, 0.0477, 0.1112], ["H", "2i", 0.4318, 0.8678, 0.631], ["H", "2i", 0.4738, 0.1853, 0.6173], ["H", "2i", 0.5034, 0.2895, 0.8157], ["N", "2i", 0.1016, 0.7941, 0.5804], ["N", "2i", 0.2368, 0.898, 0.2826]], "relaxed_in": "r²SCAN+rVV10", "starting_structure": "a measured one from the Crystallography Open Database"}, "ground_state": {"method": "r²SCAN+rVV10", "program": "dft", "energy_above_hull_meV_per_atom": 94, "magnetic_order": "none"}, "notes_on_the_results": {"notes": ["By Löwdin's projections, N1's p orbital along the axis of Vzz holds 1.55 electrons, and the two across it 1.24 each on average; N2's p orbital along the axis of Vzz holds 1.72 electrons, and the two across it 1.25 each on average. These counts move charge from anions to cations, so they compare only between sites with like neighbours, and to about 0.03 electron. In our tests such counts followed large changes of a gradient, but not always those of about 10%.", "Where the asymmetry is near 1, Vzz's sign and axis say little.", "The remaining notes are on the crystal's structure and ground state.", "Its volume ends 7% smaller than in the measured structure from which it began. The calculation leaves out thermal and zero-point expansion."]}, "run_times": {"this_property": ["r²SCAN+rVV10 single point with electric field gradients (80 atoms, 75 k-points): 25 s on 16 vCPUs (AMD EPYC).", "r²SCAN+rVV10 single point (80 atoms, 75 k-points): 51 s on 16 vCPUs (AMD EPYC).", "Together these used 20 vCPU-minutes."]}}